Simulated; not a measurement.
{"formula": "ZnCrN2", "space_group": "Pna2_1", "property": "magnetic ground state among collinear orders", "method": {"name": "r²SCAN", "program": "dft", "known_error": "On metals of V to Ni other than oxides and halides in our tests, it told rightly whether a magnet has a net moment or is an antiferromagnet in 82 of 96, made strong magnets' net moments 14% too large on average, and gave moments to 13 of 22 that have no magnetic order. Its competing phases and elements may have used one too. Put on one zero, their energies agreed within 0.13 meV per atom in nine of ten, but about one magnetic run in fifty ended in another state."}, "notes": ["The moments are spins alone, and a site's is that within a sphere whose radius is about 0.4 of its atom's shortest bond.", "A label such as N1 counts that element's sites, in the structure's order.", "The polarisation is averaged over about 0.1 eV.", "r²SCAN can give a metal moments that are too large, or that the real one lacks, and can choose the wrong order."], "caution": "Some of these results are doubtful; see the notes after them.", "structure": {"cell": {"a": 5.511, "b": 6.328, "c": 5.162}, "sites": [["Zn", "4a", 0.0891, 0.122, 0], ["Cr", "4a", 0.076, 0.6268, 0.0025], ["N", "4a", 0.0667, 0.612, 0.641], ["N", "4a", 0.1007, 0.1394, 0.6058]], "relaxed_in": "r²SCAN", "starting_structure": "a calculated one from the Materials Project"}, "values": {"magnetic_order": "ferromagnetic", "kind_of_order_is_decided_in_this_method": true, "net_moment_μB_per_formula_unit": 2.0, "magnetisation_T": 0.52, "site_moments_μB": {"Cr": 1.7, "N1": -0.08, "N2": -0.09}, "spin_polarisation_at_fermi_level_percent": 100, "whole_band_gap_of_the_insulating_spin_eV": 2.62, "list_of_orders": [{"order": "parallel spins", "energy_meV_per_magnetic_atom": 0}, {"order": "spins opposed in 1/4 of the Cr–Cr pairs at 3.16 Å, all at 5.16 Å and none at 6.33 Å", "energy_meV_per_magnetic_atom": 54}, {"order": "spins opposed in 1/4 of the Cr–Cr pairs at 3.16 Å, none at 5.16 Å and all at 6.33 Å", "energy_meV_per_magnetic_atom": 64}, {"order": "spins opposed in half of the Cr–Cr pairs at 3.16 Å, none at 5.16 Å and none at 6.33 Å", "energy_meV_per_magnetic_atom": 85}, {"order": "spins opposed in all of the Cr–Cr pairs at 3.16 Å, none at 5.16 Å and none at 6.33 Å (1.3 μB on Cr)", "energy_meV_per_magnetic_atom": 178}]}, "ground_state": {"method": "r²SCAN", "program": "dft", "energy_above_hull_meV_per_atom": 57}, "notes_on_the_results": {"notes": ["By their coarse meshes of k-points, the list's energies can be several meV off.", "This is the lowest state found from 18 collinear starts. The list's distances and energies, per Cr, are from rougher runs with fewer k-points, on the structure relaxed from parallel spins. With the two compared states relaxed and with the full k-points, the best other state lies 52 meV per Cr higher. The list leaves out further states, from +101 up.", "It is a half-metal, with its gap in the minority spin.", "The ground state's bands, in r²SCAN, touch or overlap only slightly, and that functional can close a real gap."]}}